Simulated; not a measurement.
{"formula": "K2AuH", "space_group": "Cmcm", "property": "effective masses", "method": {"name": "r²SCAN+rVV10 without spin–orbit coupling or phonons, as the bare bands' conductivity masses, averaged over each edge's carriers at 300 K", "program": "The DFT code and BoltzTraP2 26.3.1", "known_error": "In our tests against HSE06 with spin–orbit coupling, r²SCAN's mean masses were 8% off for the electrons of 12 semiconductors and 13% off for the holes of nine, which were mostly too light."}, "notes": ["A carrier's mass is the harmonic mean over directions.", "The distance to the next band is the least at one k-point, among the states within 0.1 eV of the edge.", "Spin–orbit coupling on its heavy atoms can change the masses markedly.", "Coordinates of k are in the reciprocal axes of the conventional cell."], "caution": "The crystal's structure or ground state is in some doubt; see the notes after the results.", "values": {"electron_mass_mₑ": 0.51, "electron_masses_by_direction_mₑ": {"along a": 0.23, "along c": 0.63, "along b": 33}, "electron_density_of_states_mass_mₑ": 1.1, "effective_density_of_conduction_states_at_300_K_per_cm3": 2.9e+19, "conduction_bottom_at": "near k = (0.51, 0, 0)", "distance_to_the_next_conduction_band_eV": 1.53, "hole_mass_mₑ": 1.2, "hole_masses_by_direction_mₑ": {"along a": 0.51, "along c": 2.7, "along b": 8.2}, "hole_density_of_states_mass_mₑ": 2.3, "effective_density_of_valence_states_at_300_K_per_cm3": 8.9e+19, "valence_top_at": "near k = (0.51, 0, 0)", "distance_to_the_next_valence_band_eV": 1.49}, "structure": {"cell": {"a": 4.325, "b": 23.187, "c": 4.471}, "sites": [["K", "4c", 0, 0.0763, 0.25], ["K", "4c", 0, 0.3094, 0.25], ["Au", "4c", 0, 0.4618, 0.25], ["H", "4c", 0, 0.1931, 0.25]], "relaxed_in": "r²SCAN+rVV10", "starting_structure": "a calculated one from the Alexandria database"}, "ground_state": {"method": "r²SCAN+rVV10", "program": "dft", "energy_above_hull_meV_per_atom": 41, "magnetic_order": "none"}, "notes_on_the_results": {"notes": ["The remaining notes are on the crystal's structure and ground state.", "At its size, the gap in r²SCAN+rVV10 is typically 20 to 40% too narrow, by our tests, and can be under half the real one."]}, "run_times": {"this_property": ["r²SCAN+rVV10 single point with band energies, 2 runs (8 atoms, 100 k-points): 10 s (bands at 1 k-point) and 15 s (bands at 60 k-points) on 4 vCPUs (Intel Xeon).", "r²SCAN+rVV10 single point with band energies, 5 runs (8 atoms, 100 k-points): from 8 s (bands at 180 k-points) to 12 s (bands at 320 k-points) on 16 vCPUs (Intel Xeon), summing to 48 s.", "BoltzTraP2, band interpolation and Boltzmann transport (8 atoms, 2 bands, 661 irreducible k-points): 17 s on 4 vCPUs (Intel Xeon).", "Together these used 16 vCPU-minutes."]}}